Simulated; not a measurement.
{"formula": "SrCuIn", "space_group": "P2_1/m", "property": "Bader charges", "method": {"name": "r²SCAN, with Bader's analysis of the density", "program": "our DFT code", "known_error": "In our tests on over 100 crystals, our DFT code's and VASP's mean charges of an element differed by 0.01 e in the median, and by about 0.3 e at most, in perchlorates, where our DFT code's match a calculation with all the electrons."}, "notes": ["A Bader charge is not an oxidation state: in a salt it's usually smaller, and in an alloy it also counts how the atoms share the space.", "Our own script averages the atoms' charges, and gives any maximum of the density on a bond between two like atoms of a non-metal or metalloid to those atoms.", "Electrons between the atoms, as in an electride, count as an atom's unless the density has a maximum there."], "structure": {"cell": {"a": 5.027, "b": 4.405, "c": 7.313, "beta": 97.71}, "sites": [["Sr", "2e", 0.231, 0.25, 0.3272], ["Cu", "2e", 0.859, 0.25, 0.9764], ["In", "2e", 0.3341, 0.25, 0.8502]], "relaxed_in": "r²SCAN", "starting_structure": "a calculated one from the Alexandria database"}, "values": {"mean_charges_e": {"Sr": 1.26, "Cu": -0.57, "In": -0.69}, "mean_basin_volumes_Å3": {"Sr": 24.0, "Cu": 18.5, "In": 37.7}}, "ground_state": {"method": "r²SCAN", "program": "our DFT code", "energy_above_hull_meV_per_atom": 63, "magnetic_order": "none"}, "run_times": {"this_property": ["Our DFT code, r²SCAN single point with Bader charges (6 atoms, 540 k-points): 51 s on 4 vCPUs (Intel Xeon)."]}}